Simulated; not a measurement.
{"film": "amorphous In–Ga–Zn oxide (In:Ga:Zn = 5:1:6)", "defect": "one added H", "method": "Plane-wave PAW DFT in VASP 6.6.1, with the potentials In_d, Ga_d_GW, Zn, O and H, at 450 eV, in a periodic amorphous cell of about 72 metal atoms, made self-consistent at the one k-point (¼, ¼, ¼). Each run begins with a rough one in PBEsol, which in a charged cell gives a BRMIX warning, as it starts from neutral atoms. Every run is a single point at a structure that r²SCAN relaxed in our DFT code, in a cell that a learned potential had quenched. A defect's structure is a minimum from a search about one site. It needn't be the lowest there, nor its charge the stable one. The cell has one defect for about 100 O, and a uniform background cancels any charge. Its O are matched to the perfect film's by the least movement, which also names any vacant site, and a distance from the defect is from the nearest of that site and its H. r²SCAN and LAK are meta-GGAs, and HSE06 is a screened hybrid. A quadrupole coupling, as NMR sees it, is C_Q = eQV_zz/h, where V_zz is the largest principal value in size of the electric field gradient at the nucleus, with the atoms at rest and no spin. η is that tensor's asymmetry, from 0 to 1, and near 1 the sign of C_Q means little. Q is 2.85783 for ²H, −25.58 for ¹⁷O, 772 for ¹¹⁵In, 107 for ⁷¹Ga and 122 for ⁶⁷Zn, in mb (Pyykkö, Mol. Phys. 116, 1328, 2018), the last good to 8%. The cores are frozen, so their polarisation is left out. The atoms described are any H, any hydroxyl's O, the nearest metal to any H on metal and, where electrons are trapped, the nearby metal or pair of metals whose spheres gain most s electrons in r²SCAN. Beside an H, those must also match the metals that hold the electrons in our DFT code. If that leaves no O or no metal, the most changed one is added, which is that within 4 Å whose 1s level the defect moves most, up or down. In, Ga and Zn count as bonded to O within 2.65, 2.35 and 2.5 Å, and to H within 2.45, 2.2 and 2.25, and H to O within 1.3.", "film's_making": "The film is modelled by 7 cubic, periodic and stoichiometric cells of 162 atoms, with no surface and no hydrogen of their own. A learned potential cooled each from a melt, at 10 K/ps from 1,900 to 700 K, at no pressure. 1 more of this film's cells was dropped for beginning to crystallise. r²SCAN relaxed the cells to zero pressure, though a cube keeps a shear stress of about 1 GPa, and aged them: it put a vacancy (neutral, and +2) or a proton at each O, or a hydride beside each metal atom, relaxed, undid that and relaxed again, and kept any form that was over 0.04 eV lower with no O–O or metal–metal bond. A wider search can still find lower ones. A sputtered or ALD film isn't made so, and its structure may differ.", "known_errors": "Against PySCF's r²SCAN with all electrons in 11 small molecules, the gradients at In, Ga and Zn were on average 10 to 12% too small with the usual potentials, and 2 to 4% with semicore ones, which free the next s and p shells. With either they were about 4% too small at O, and 3% too large at H. In four cells of amorphous InGaZnO₄, semicore potentials raised In's by 10%, Ga's by 9% and Zn's by 4%. No value here is corrected for that. In five defects' cells with the usual potentials, a cutoff of 600 eV or four k-points moved an element's in r²SCAN by under 1% on average. No larger cell was tried, and no second code has repeated a film.", "lab_check": "Against seven measured couplings of Zn, Ga and O in crystalline oxides and hydroxides, r²SCAN's median miss was 20%, which misses our bar of 15%, LAK's 20% and HSE06's 18%. r²SCAN's were 20 to 26% too small at three Ga, 43% at the one Zn, and up to 17% too large at three O. With semicore potentials, which we tried afterwards, its median miss was 18%. We found none at In or H, or in a film.", "series": "Quadrupole couplings: added H atoms in amorphous In–Ga–Zn oxide (In:Ga:Zn = 5:1:6)", "cell": {"name": "cell 4, site 81", "atoms_with_no_defect": "In30 Ga6 Zn36 O90", "side_Å": 12.75, "film's_density_g/cm³": 6.14}, "charge": "−1", "hydrogen_is": "H on metal", "atoms_within_4_Å_of_the_defect_or_described_below,_by_their_numbers_in_this_cell,_xyz_in_Å": "H 162: 0.00 0.00 0.00; In 12: -1.06 1.51 -1.05; In 26: -1.63 -1.27 0.64; In 14: 0.86 -1.33 -1.48; O 101: 0.62 0.74 -2.36; O 82: -0.32 -2.52 -0.26; O 158: -2.41 -0.09 -0.91; O 81: 1.72 1.27 1.60; O 97: -1.63 0.01 2.29; O 147: 0.47 2.79 -0.40; In 20: 2.20 1.66 -0.76; Zn 62: 0.10 0.90 2.76; O 110: 2.76 -0.38 -1.02; O 93: 1.03 -1.57 2.85; O 127: -2.34 2.69 0.25; Zn 41: -2.37 1.90 2.04; In 1: 2.72 -0.36 2.59; Zn 43: 0.42 3.45 1.50; Ga 32: -0.61 0.23 -3.74; O 124: -0.03 -1.60 -3.45; O 79: -1.64 1.94 -3.07", "about_this_form": ["This form came from a search for H on metal, which usually isn't the lowest at this charge: in r²SCAN a hydroxyl beside a metal–metal bond is often lower."], "nuclei": [{"nucleus": "²H of atom 162", "is": "an H on metal", "neighbours_(and_how_many_O_each_metal_has)": "In at 2.13 Å (5 O), In at 2.17 Å (4 O), In at 2.17 Å (5 O); nearest O at 2.55 and 2.56 Å", "C_Q_MHz": {"r²SCAN": -0.014, "LAK": -0.015, "HSE06": -0.014}, "η": {"r²SCAN": 0.26, "LAK": 0.25, "HSE06": 0.25}}, {"nucleus": "¹⁷O of atom 101", "is": "the most changed O within 4 Å", "neighbours_(and_how_many_O_each_metal_has)": "Ga at 1.92 Å (5 O), In at 2.25 Å (5 O), In at 2.27 Å (5 O), In at 2.43 Å (6 O), In at 2.51 Å (6 O)", "from_the_defect_Å": 2.55, "in_the_perfect_film": "Ga at 1.93 Å (5 O), In at 2.14 Å (5 O), In at 2.18 Å (5 O), In at 2.35 Å (6 O)", "moved_from_there_Å": 0.43, "in_the_perfect_film_in_r²SCAN": {"C_Q_MHz": -2.19, "η": 0.52}, "C_Q_MHz": {"r²SCAN": 1.94, "LAK": 1.91, "HSE06": 1.97}, "η": {"r²SCAN": 0.97, "LAK": 0.95, "HSE06": 0.98}}, {"nucleus": "¹¹⁵In of atom 12", "is": "the nearest metal to an H on metal", "neighbours": "O at 2.09, 2.10, 2.15, 2.17 and 2.27 Å; H at 2.13 Å; nearest metal Ga at 3.02 Å", "from_the_defect_Å": 2.13, "in_the_perfect_film": "O at 2.07, 2.09, 2.11, 2.12 and 2.18 Å; nearest metal Ga at 3.02 Å", "moved_from_there_Å": 0.16, "in_the_perfect_film_in_r²SCAN": {"C_Q_MHz": 229, "η": 0.38}, "C_Q_MHz": {"r²SCAN": -189, "LAK": -190, "HSE06": -200}, "η": {"r²SCAN": 0.59, "LAK": 0.57, "HSE06": 0.59}}], "other_atoms_within_4_Å": {"columns": "the atom (and its neighbours), its distance from the defect in Å, C_Q in MHz in the perfect film in r²SCAN, the same here in r²SCAN, LAK and HSE06, and η here in r²SCAN", "rows": ["In 26 (4 O and 1 H, was 5 O) 2.17 193 -241 -239 -256 0.49", "In 14 (5 O and 1 H, was 5 O) 2.17 114 -100 -100 -106 0.46", "O 82 (In2Zn) 2.56 5.15 5.26 4.79 5.59 0.45", "O 158 (In2Zn) 2.58 4.95 3.78 3.45 4.00 0.35", "O 81 (In2Zn2) 2.68 -2.47 3.06 2.90 3.16 0.70", "O 97 (InZn3) 2.82 -2.45 -3.19 -3.01 -3.35 0.57", "O 147 (In2Zn2) 2.85 1.17 1.57 1.45 1.73 0.52", "In 20 (6 O) 2.86 174 -204 -202 -212 0.85", "Zn 62 (4 O) 2.91 12.6 13.6 14.0 14.0 0.16", "O 110 (In4) 2.96 3.66 3.88 3.66 4.08 0.64", "O 93 (In3) 3.41 3.46 3.26 3.09 3.40 0.68", "O 127 (InGaZn) 3.57 4.19 4.00 3.72 4.19 0.74", "Zn 41 (4 O) 3.66 -13.7 -13.3 -13.5 -13.9 0.76", "In 1 (5 O) 3.77 200 189 185 202 0.67", "Zn 43 (4 O) 3.79 18.4 16.6 17.0 17.1 0.42", "Ga 32 (5 O) 3.80 10.3 13.0 13.3 13.6 0.95", "O 124 (In2GaZn) 3.80 0.87 1.10 0.97 1.25 0.15", "O 79 (In2GaZn) 3.99 -2.61 -2.41 -2.22 -2.60 0.61"]}, "run_times": ["r²SCAN ground state, with core levels and field gradients, in VASP, 2 runs (162 to 163 atoms): 558 to 630 s each on 16 vCPUs (AMD EPYC).", "LAK ground state, with core levels and field gradients, in VASP (163 atoms): 656 s on 16 vCPUs (Intel Xeon).", "HSE06 ground state, with core levels and field gradients, in VASP (163 atoms): 2,490 s on 16 vCPUs (Intel Xeon)."]}